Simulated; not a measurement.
{"formula": "C12H12Br4O2", "space_group": "C2/c", "property": "electric field gradients and quadrupole couplings", "method": {"name": "r²SCAN+rVV10", "program": "dft", "known_error": "In our tests on 74 crystals, 83 quadrupole couplings of various elements lay typically 10% from the measured ones, and within 25% four times in five, though small ones can be far off."}, "notes": ["The gradients are for atoms at rest. Vzz is the tensor's principal value of largest size. A coupling is the size of eQVzz/h, for the isotope's tabulated quadrupole moment Q (Stone, IAEA, INDC(NDS)-0833, 2021). A site's number counts its element's sites in the structure's order.", "Our tests had no ²H. Where water or a CH₃, NH₃ or NH₄ group turns, a measured coupling is an average, and can be far smaller.", "The remaining notes are on the crystal's structure and ground state.", "In a crystal of molecules, the gap in r²SCAN+rVV10 was typically 35 to 45% narrower than by G₀W₀ in our tests."], "caution": "Some of these results are doubtful; see the notes after them.", "structure": {"cell": {"a": 17.263, "b": 12.45, "c": 7.271, "beta": 115.03}, "sites": [["C", "8f", 0.0428, 0.0484, 0.268], ["C", "8f", 0.0431, 0.1474, 0.7675], ["C", "8f", 0.048, 0.3505, 0.807], ["C", "8f", 0.0842, 0.0487, 0.7845], ["C", "8f", 0.0923, 0.2493, 0.7813], ["C", "8f", 0.1783, 0.3198, 0.6299], ["H", "8f", 0.0754, 0.4218, 0.7717], ["H", "8f", 0.0762, 0.1239, 0.2838], ["H", "8f", 0.1546, 0.2433, 0.9128], ["H", "8f", 0.1675, 0.4047, 0.6507], ["H", "8f", 0.189, 0.3114, 0.4934], ["H", "8f", 0.2355, 0.2925, 0.7613], ["O", "8f", 0.1063, 0.2559, 0.6027], ["Br", "8f", 0.0769, 0.3673, 0.1011], ["Br", "8f", 0.2009, 0.0452, 0.8292]], "relaxed_in": "r²SCAN+rVV10", "starting_structure": "a measured one from the Crystallography Open Database"}, "values": {"sites": {"C1": {"Vzz_1e21_V_per_m2": 2.8, "asymmetry": 0.2}, "C2": {"Vzz_1e21_V_per_m2": 1.87, "asymmetry": 0.2}, "C3": {"Vzz_1e21_V_per_m2": 4.55, "asymmetry": 0.24}, "C4": {"Vzz_1e21_V_per_m2": -3.27, "asymmetry": 0.72}, "C5": {"Vzz_1e21_V_per_m2": 3.07, "asymmetry": 0.47}, "C6": {"Vzz_1e21_V_per_m2": 3.95, "asymmetry": 0.1}, "H1": {"Vzz_1e21_V_per_m2": 2.71, "asymmetry": 0.01, "isotope": "2H", "quadrupole_coupling_size_MHz": 0.187, "highest_NQR_line_MHz": 0.141}, "H2": {"Vzz_1e21_V_per_m2": 2.87, "asymmetry": 0.07, "isotope": "2H", "quadrupole_coupling_size_MHz": 0.198, "highest_NQR_line_MHz": 0.152}, "H3": {"Vzz_1e21_V_per_m2": 2.53, "asymmetry": 0.04, "isotope": "2H", "quadrupole_coupling_size_MHz": 0.175, "highest_NQR_line_MHz": 0.133}, "H4": {"Vzz_1e21_V_per_m2": 2.68, "asymmetry": 0.09, "isotope": "2H", "quadrupole_coupling_size_MHz": 0.185, "highest_NQR_line_MHz": 0.143}, "H5": {"Vzz_1e21_V_per_m2": 2.77, "asymmetry": 0.07, "isotope": "2H", "quadrupole_coupling_size_MHz": 0.191, "highest_NQR_line_MHz": 0.147}, "H6": {"Vzz_1e21_V_per_m2": 2.67, "asymmetry": 0.09, "isotope": "2H", "quadrupole_coupling_size_MHz": 0.184, "highest_NQR_line_MHz": 0.142}, "O": {"Vzz_1e21_V_per_m2": -18.9, "asymmetry": 0.96, "isotope": "17O", "quadrupole_coupling_size_MHz": 11.7, "highest_NQR_line_MHz": 3.11}, "Br1": {"Vzz_1e21_V_per_m2": 74.0, "asymmetry": 0.05, "Vzz_axis": "towards a neighbouring C", "isotope": "79Br", "quadrupole_coupling_size_MHz": 553, "highest_NQR_line_MHz": 276}, "Br2": {"Vzz_1e21_V_per_m2": 75.3, "asymmetry": 0.1, "Vzz_axis": "towards a neighbouring C", "isotope": "79Br", "quadrupole_coupling_size_MHz": 562, "highest_NQR_line_MHz": 281}}}, "ground_state": {"method": "r²SCAN+rVV10", "program": "dft", "energy_above_hull_meV_per_atom": 233, "magnetic_order": "none"}, "notes_on_the_results": {"notes": ["By Löwdin's projections, Br1's p orbital along the axis of Vzz holds 1.22 electrons, and the two across it 1.96 each on average; Br2's p orbital along the axis of Vzz holds 1.20 electrons, and the two across it 1.94 each on average. These counts move charge from anions to cations, so they compare only between sites with like neighbours, and to about 0.03 electron. In our tests such counts followed large changes of a gradient, but not always those of about 10%.", "Where the asymmetry is near 1, Vzz's sign and axis say little.", "The remaining notes are on the crystal's structure and ground state.", "Its volume ends 5% smaller than in the measured structure from which it began. The calculation leaves out thermal and zero-point expansion."]}, "run_times": {"this_property": ["r²SCAN+rVV10 single point with electric field gradients (60 atoms, 72 k-points): 14 s on 16 vCPUs (AMD EPYC).", "r²SCAN+rVV10 single point (60 atoms, 72 k-points): 26 s on 16 vCPUs (AMD EPYC).", "Together these used 11 vCPU-minutes."]}}